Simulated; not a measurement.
{"formula": "Mg3ZnO4", "space_group": "Cmmm", "property": "point defect", "of": {"defect": "Mg on Zn's site"}, "method": {"name": "HSE06 supercell at one k-point, with the atoms held where r²SCAN left them after a search in PBEsol, and corrected for its size", "program": "VASP 6.6.1, with our DFT code for the band gap and the permittivities, and pydefect 0.10.1 for the correction"}, "notes": ["Charges from +2 to −2 were calculated, in a supercell of 96 atoms whose images lie 10.3 Å apart. There, at one mean-value k-point, away from Γ, VASP relaxed 14 defect structures with PBEsol, and then, with r²SCAN, the best at each charge that the defect held. A relaxation stops, often at its first step in the second functional, once it is predicted to gain under 4 meV more in the first or 8 meV in the second, and that gain is counted. One that runs out of steps may have up to 50 meV left. The size correction (after Kumagai and Oba) uses a static permittivity of 12.0 to 12.8 by axis.", "An electron that might trap itself beside it wasn't sought.", "The remaining notes are on the crystal's structure and ground state.", "The gap in r²SCAN is typically 20 to 30% too narrow, by our tests."], "caution": "Some of these results are doubtful; see the notes after them.", "values": {"stable_charges": null, "transition_levels": null}, "structure": {"cell": {"a": 5.965, "b": 8.44, "c": 2.987}, "sites": [["Mg", "2a", 0, 0, 0], ["Mg", "4f", 0.25, 0.25, 0.5], ["Zn", "2b", 0.5, 0, 0], ["O", "4h", 0.2452, 0, 0.5], ["O", "4i", 0, 0.2473, 0]], "relaxed_in": "r²SCAN", "starting_structure": "a calculated one from the Alexandria database"}, "ground_state": {"method": "r²SCAN", "program": "our DFT code", "energy_above_hull_meV_per_atom": 24, "magnetic_order": "none"}, "notes_on_the_results": {"notes": ["VASP then ran HSE06 on two of the defect's structures and on the perfect cell, with the atoms held. Those are the states that were stable in r²SCAN or might become so, and the hybrid hasn't tested any other charge. The valence-band top is the perfect cell's highest level, moved by r²SCAN's step from its k-point to the true top, and the gap of 5.3 eV is HSE06's by our DFT code.", "Its levels in HSE06 aren't settled, since the study in r²SCAN, with self-interaction taken out, traps a hole on it, and the hybrid binds it less than that study does, and by under 0.6 eV if at all, on a structure from that study.", "Counting from the valence-band top, the study from r²SCAN's energies, in the same gap, has (+1/0) at 0.65 eV. That study's energy at a charge of +1 isn't plain r²SCAN's, whose self-interaction tends to spread a carrier. The trapped hole's energy is taken from its orbital, as calculated in the same structure without that carrier. Not all of that study's levels are settled.", "These further numbers aren't settled. By HSE06's own states, at +1 and 0, (+1/0) lies 0.00 eV above the valence-band top.", "Another form of this crystal is 1 meV per atom lower, so this one may be unstable to a distortion that this supercell can't hold."], "on_the_method": {"known_error": "This sort of defect wasn't checked systematically, but donors' levels deeper than 0.1 eV were 0.3 eV from measured ones on average, and anion vacancies' 0.5 eV."}}, "run_times": {"this_property": ["Our DFT code, r²SCAN single point (8 atoms, 120 k-points): 3 s on 4 vCPUs (AMD EPYC).", "Our DFT code, HSE06 single point with band energies (8 atoms, 105 k-points, bands at 4 k-points): 17 s on 16 vCPUs (Intel Xeon).", "Our DFT code, r²SCAN single point with band energies (8 atoms, 250 k-points, bands at 4 k-points): 4 s on 4 vCPUs (AMD EPYC).", "Our DFT code, r²SCAN DFPT Γ-point phonons, permittivity and Born charges with their ground state (8 atoms, 120 k-points, further k-points of its own for the field's response): 10 s on 16 vCPUs (AMD EPYC).", "pydefect, finite-size charge corrections, 15 runs: 2 to 5 s each on 4 vCPUs (AMD EPYC), summing to 47 s.", "Its runs, timed or not, include those on the perfect crystal, and the semilocal search for the defect's structures."]}}